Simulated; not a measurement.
{"material": "amorphous Sr₀.₇Al₀.₃O₁.₁₅ on 4H-SiC", "family": "amorphous insulators on GaN and silicon carbide", "design": {"channel": "4H-SiC", "host": "Sr", "guest": "Al", "share": 0.3, "nitrogen": 0}, "what": "one periodic stack of amorphous Sr₀.₇Al₀.₃O₁.₁₅ and 4H-SiC(0001), with two interfaces", "formula": "Al14Sr33C120H24O66Si120", "method": "Quenched from the melt with the learned potential PET-MAD, and partly relaxed in r²SCAN with the channel's inner planes held. The barriers use this stack's line-up, HSE06 edges for the channel, and dielectric-dependent PBE0 edges for the vibrating glass. The channel is two mirrored halves, whose backs are capped with hydrogen and face each other across a gap.", "check_against_measurements": {"summary": "Barriers for holes were compared with 18 photoemission values from three groups, mostly of simple oxides on GaN. A change of insulator within one group's values was 0.63 eV off, against 1.03 eV for predicting no change, but among the metal oxides alone it was hardly better than predicting no change. Barriers for electrons failed the same check (1.6 eV off, no better than no change), and oxynitrides, the interface's own dipole and the other properties are unchecked.", "properties": {"barrier for holes": {"bar": "missed, with an error in a change of 0.63 eV, where 0.5 was allowed and predicting no change gives 1.03", "least_change_taken_as_resolved": "0.65 eV"}}, "failed": {"barrier for electrons": "an error in a change of 1.63 eV, against a bar of 0.50 and 1.60 for predicting no change"}}, "known_limit": "Against 12 measured cases on GaN and SiC, ten of this method's conduction edges were within about 0.8 eV, as often high as low. MgO's was about 3 eV too low, and that of an oxide of Al and Ti 1.5 eV too high. So a change in the barrier for electrons between insulators was no better than predicting none.", "caveats": ["By our own rule, a cell is partly crystallised if its cations' strongest Bragg peak is over half a perfect crystal's. Glassy ones have 0.15 to 0.4 of it, and some lie between.", "The hybrid's gaps of these glasses can miss those of real films by about 2 eV either way. Silica's is 9.9 eV against a measured 8.9 (Afanas'ev and Stesmans, 2000), and MgO's barriers on GaN are 2.3 eV for holes and 0.1 for electrons, against a measured 1.2 and 2.8 (Supardan and colleagues, 2019)."], "quench_ps": 13.8, "partly_crystallised": false, "strongest_bragg_peak_of_the_cations": 0.19, "barriers_ev": {"electrons": 0.328, "holes": 1.818}, "r2scan_gap_at_one_k_point_ev": 1.516, "largest_force_left_ev_angstrom": 0.077, "structure_from_learned_potential": {"lattice_angstrom": [[9.228, 5.328, 0.0], [-9.228, 5.328, 0.0], [0.0, 0.0, 49.777]], "sites_fractional": [["Si", 0.9969, 0.4981, 0.5535], ["Si", 0.1708, 0.8376, 0.5502], ["Si", 0.9982, 0.9985, 0.5512], ["Si", 0.1662, 0.3324, 0.5499], ["Si", 0.3288, 0.6633, 0.5536], ["Si", 0.333, 0.1651, 0.5493], ["Si", 0.4957, 0.5008, 0.5502], ["Si", 0.6641, 0.8333, 0.5508], ["Si", 0.4978, 0.999, 0.5486], ["Si", 0.6654, 0.3354, 0.5501], ["Si", 0.8309, 0.6654, 0.5505], ["Si", 0.8305, 0.1663, 0.552], ["C", 0.1643, 0.6656, 0.5394], ["C", 0.3348, 0.0017, 0.5366], ["C", 0.1656, 0.1645, 0.5375], ["C", 0.3309, 0.5004, 0.5381], ["C", 0.4966, 0.8307, 0.5383], ["C", 0.4979, 0.3339, 0.5378], ["C", 0.6649, 0.6675, 0.5381], ["C", 0.832, 0.0004, 0.5388], ["C", 0.6662, 0.1677, 0.5382], ["C", 0.8331, 0.5, 0.5381], ["C", 0.9991, 0.8326, 0.5387], ["C", 0.9973, 0.332, 0.5393], ["Si", 0.166, 0.6659, 0.5009], ["Si", 0.3336, 0.0002, 0.4992], ["Si", 0.1664, 0.1662, 0.4998], ["Si", 0.3329, 0.5005, 0.5002], ["Si", 0.4988, 0.8321, 0.5002], ["Si", 0.4995, 0.3336, 0.4998], ["Si", 0.6663, 0.667, 0.5], ["Si", 0.8333, 0.0004, 0.5004], ["Si", 0.6671, 0.1672, 0.4999], ["Si", 0.834, 0.5003, 0.5002], ["Si", 0.9996, 0.8329, 0.5003], ["Si", 0.9991, 0.3332, 0.5006], ["C", 0.1667, 0.5, 0.4874], ["C", 0.3333, 0.8333, 0.4874], ["C", 0.1667, 1.0, 0.4874], ["C", 0.3333, 0.3333, 0.4874], ["C", 0.5, 0.6667, 0.4874], ["C", 0.5, 0.1667, 0.4874], ["C", 0.6667, 0.5, 0.4874], ["C", 0.8333, 0.8333, 0.4874], ["C", 0.6667, 1.0, 0.4874], ["C", 0.8333, 0.3333, 0.4874], ["C", 0.0, 0.6667, 0.4874], ["C", 0.0, 0.1667, 0.4874], ["Si", 0.1667, 0.5, 0.4494], ["Si", 0.3333, 0.8333, 0.4494], ["Si", 0.1667, 1.0, 0.4494], ["Si", 0.3333, 0.3333, 0.4494], ["Si", 0.5, 0.6667, 0.4494], ["Si", 0.5, 0.1667, 0.4494], ["Si", 0.6667, 0.5, 0.4494], ["Si", 0.8333, 0.8333, 0.4494], ["Si", 0.6667, 1.0, 0.4494], ["Si", 0.8333, 0.3333, 0.4494], ["Si", 0.0, 0.6667, 0.4494], ["Si", 0.0, 0.1667, 0.4494], ["C", 0.1667, 0.6667, 0.4367], ["C", 0.3333, 0.0, 0.4367], ["C", 0.1667, 0.1667, 0.4367], ["C", 0.3333, 0.5, 0.4367], ["C", 0.5, 0.8333, 0.4367], ["C", 0.5, 0.3333, 0.4367], ["C", 0.6667, 0.6667, 0.4367], ["C", 0.8333, 0.0, 0.4367], ["C", 0.6667, 0.1667, 0.4367], ["C", 0.8333, 0.5, 0.4367], ["C", 0.0, 0.8333, 0.4367], ["C", 0.0, 0.3333, 0.4367], ["Si", 0.1667, 0.6667, 0.3988], ["Si", 0.3333, 0.0, 0.3988], ["Si", 0.1667, 0.1667, 0.3988], ["Si", 0.3333, 0.5, 0.3988], ["Si", 0.5, 0.8333, 0.3988], ["Si", 0.5, 0.3333, 0.3988], ["Si", 0.6667, 0.6667, 0.3988], ["Si", 0.8333, 0.0, 0.3988], ["Si", 0.6667, 0.1667, 0.3988], ["Si", 0.8333, 0.5, 0.3988], ["Si", 0.0, 0.8333, 0.3988], ["Si", 0.0, 0.3333, 0.3988], ["C", 1.0, 0.5, 0.3863], ["C", 0.1667, 0.8333, 0.3863], ["C", 0.0, 0.0, 0.3863], ["C", 0.1667, 0.3333, 0.3863], ["C", 0.3333, 0.6667, 0.3863], ["C", 0.3333, 0.1667, 0.3863], ["C", 0.5, 0.5, 0.3863], ["C", 0.6667, 0.8333, 0.3863], ["C", 0.5, 1.0, 0.3863], ["C", 0.6667, 0.3333, 0.3863], ["C", 0.8333, 0.6667, 0.3863], ["C", 0.8333, 0.1667, 0.3863], ["Si", 1.0, 0.5, 0.3482], ["Si", 0.1667, 0.8333, 0.3482], ["Si", 0.0, 0.0, 0.3482], ["Si", 0.1667, 0.3333, 0.3482], ["Si", 0.3333, 0.6667, 0.3482], ["Si", 0.3333, 0.1667, 0.3482], ["Si", 0.5, 0.5, 0.3482], ["Si", 0.6667, 0.8333, 0.3482], ["Si", 0.5, 1.0, 0.3482], ["Si", 0.6667, 0.3333, 0.3482], ["Si", 0.8333, 0.6667, 0.3482], ["Si", 0.8333, 0.1667, 0.3482], ["C", 0.1667, 0.6667, 0.3355], ["C", 0.3333, 0.0, 0.3355], ["C", 0.1667, 0.1667, 0.3355], ["C", 0.3333, 0.5, 0.3355], ["C", 0.5, 0.8333, 0.3355], ["C", 0.5, 0.3333, 0.3355], ["C", 0.6667, 0.6667, 0.3355], ["C", 0.8333, 0.0, 0.3355], ["C", 0.6667, 0.1667, 0.3355], ["C", 0.8333, 0.5, 0.3355], ["C", 0.0, 0.8333, 0.3355], ["C", 0.0, 0.3333, 0.3355], ["H", 0.1667, 0.6667, 0.314], ["H", 0.3333, 0.0, 0.314], ["H", 0.1667, 0.1667, 0.314], ["H", 0.3333, 0.5, 0.314], ["H", 0.5, 0.8333, 0.314], ["H", 0.5, 0.3333, 0.314], ["H", 0.6667, 0.6667, 0.314], ["H", 0.8333, 0.0, 0.314], ["H", 0.6667, 0.1667, 0.314], ["H", 0.8333, 0.5, 0.314], ["H", 0.0, 0.8333, 0.314], ["H", 0.0, 0.3333, 0.314], ["Si", 0.0049, 0.5087, 0.9995], ["Si", 0.1713, 0.8371, 0.9994], ["Si", 0.011, 0.0037, 0.9988], ["Si", 0.1731, 0.3365, 0.9996], ["Si", 0.3363, 0.6686, 0.001], ["Si", 0.3419, 0.1723, 0.0004], ["Si", 0.5043, 0.5021, 0.9998], ["Si", 0.663, 0.8341, 0.9976], ["Si", 0.5016, 0.0028, 0.9982], ["Si", 0.6773, 0.3392, 0.9988], ["Si", 0.8371, 0.6721, 0.9974], ["Si", 0.8345, 0.1652, 0.0096], ["C", 0.1705, 0.6711, 0.0127], ["C", 0.3371, 0.003, 0.0126], ["C", 0.1716, 0.1707, 0.0124], ["C", 0.3356, 0.5008, 0.0133], ["C", 0.5019, 0.8375, 0.0124], ["C", 0.5082, 0.337, 0.0122], ["C", 0.6697, 0.6711, 0.0115], ["C", 0.8381, 0.9984, 0.0114], ["C", 0.668, 0.1677, 0.013], ["C", 0.8382, 0.5062, 0.0123], ["C", 0.004, 0.8365, 0.0121], ["C", 0.0033, 0.336, 0.012], ["Si", 0.1671, 0.6682, 0.0505], ["Si", 0.3337, 0.9999, 0.0503], ["Si", 0.1679, 0.1672, 0.0504], ["Si", 0.3341, 0.5, 0.0507], ["Si", 0.5, 0.8338, 0.0502], ["Si", 0.5018, 0.3344, 0.0502], ["Si", 0.667, 0.6673, 0.0497], ["Si", 0.834, 0.998, 0.0509], ["Si", 0.6654, 0.1667, 0.0513], ["Si", 0.8339, 0.502, 0.05], ["Si", 0.0008, 0.8337, 0.0501], ["Si", 0.0015, 0.335, 0.0512], ["C", 0.1667, 0.5, 0.0631], ["C", 0.3333, 0.8333, 0.0631], ["C", 0.1667, 1.0, 0.0631], ["C", 0.3333, 0.3333, 0.0631], ["C", 0.5, 0.6667, 0.0631], ["C", 0.5, 0.1667, 0.0631], ["C", 0.6667, 0.5, 0.0631], ["C", 0.8333, 0.8333, 0.0631], ["C", 0.6667, 1.0, 0.0631], ["C", 0.8333, 0.3333, 0.0631], ["C", 0.0, 0.6667, 0.0631], ["C", 0.0, 0.1667, 0.0631], ["Si", 0.1667, 0.5, 0.1012], ["Si", 0.3333, 0.8333, 0.1012], ["Si", 0.1667, 1.0, 0.1012], ["Si", 0.3333, 0.3333, 0.1012], ["Si", 0.5, 0.6667, 0.1012], ["Si", 0.5, 0.1667, 0.1012], ["Si", 0.6667, 0.5, 0.1012], ["Si", 0.8333, 0.8333, 0.1012], ["Si", 0.6667, 1.0, 0.1012], ["Si", 0.8333, 0.3333, 0.1012], ["Si", 0.0, 0.6667, 0.1012], ["Si", 0.0, 0.1667, 0.1012], ["C", 0.1667, 0.6667, 0.1138], ["C", 0.3333, 0.0, 0.1138], ["C", 0.1667, 0.1667, 0.1138], ["C", 0.3333, 0.5, 0.1138], ["C", 0.5, 0.8333, 0.1138], ["C", 0.5, 0.3333, 0.1138], ["C", 0.6667, 0.6667, 0.1138], ["C", 0.8333, 0.0, 0.1138], ["C", 0.6667, 0.1667, 0.1138], ["C", 0.8333, 0.5, 0.1138], ["C", 0.0, 0.8333, 0.1138], ["C", 0.0, 0.3333, 0.1138], ["Si", 0.1667, 0.6667, 0.1518], ["Si", 0.3333, 0.0, 0.1518], ["Si", 0.1667, 0.1667, 0.1518], ["Si", 0.3333, 0.5, 0.1518], ["Si", 0.5, 0.8333, 0.1518], ["Si", 0.5, 0.3333, 0.1518], ["Si", 0.6667, 0.6667, 0.1518], ["Si", 0.8333, 0.0, 0.1518], ["Si", 0.6667, 0.1667, 0.1518], ["Si", 0.8333, 0.5, 0.1518], ["Si", 0.0, 0.8333, 0.1518], ["Si", 0.0, 0.3333, 0.1518], ["C", 1.0, 0.5, 0.1643], ["C", 0.1667, 0.8333, 0.1643], ["C", 0.0, 0.0, 0.1643], ["C", 0.1667, 0.3333, 0.1643], ["C", 0.3333, 0.6667, 0.1643], ["C", 0.3333, 0.1667, 0.1643], ["C", 0.5, 0.5, 0.1643], ["C", 0.6667, 0.8333, 0.1643], ["C", 0.5, 1.0, 0.1643], ["C", 0.6667, 0.3333, 0.1643], ["C", 0.8333, 0.6667, 0.1643], ["C", 0.8333, 0.1667, 0.1643], ["Si", 1.0, 0.5, 0.2023], ["Si", 0.1667, 0.8333, 0.2023], ["Si", 0.0, 0.0, 0.2023], ["Si", 0.1667, 0.3333, 0.2023], ["Si", 0.3333, 0.6667, 0.2023], ["Si", 0.3333, 0.1667, 0.2023], ["Si", 0.5, 0.5, 0.2023], ["Si", 0.6667, 0.8333, 0.2023], ["Si", 0.5, 1.0, 0.2023], ["Si", 0.6667, 0.3333, 0.2023], ["Si", 0.8333, 0.6667, 0.2023], ["Si", 0.8333, 0.1667, 0.2023], ["C", 0.1667, 0.6667, 0.215], ["C", 0.3333, 0.0, 0.215], ["C", 0.1667, 0.1667, 0.215], ["C", 0.3333, 0.5, 0.215], ["C", 0.5, 0.8333, 0.215], ["C", 0.5, 0.3333, 0.215], ["C", 0.6667, 0.6667, 0.215], ["C", 0.8333, 0.0, 0.215], ["C", 0.6667, 0.1667, 0.215], ["C", 0.8333, 0.5, 0.215], ["C", 0.0, 0.8333, 0.215], ["C", 0.0, 0.3333, 0.215], ["H", 0.1667, 0.6667, 0.2365], ["H", 0.3333, 0.0, 0.2365], ["H", 0.1667, 0.1667, 0.2365], ["H", 0.3333, 0.5, 0.2365], ["H", 0.5, 0.8333, 0.2365], ["H", 0.5, 0.3333, 0.2365], ["H", 0.6667, 0.6667, 0.2365], ["H", 0.8333, 0.0, 0.2365], ["H", 0.6667, 0.1667, 0.2365], ["H", 0.8333, 0.5, 0.2365], ["H", 0.0, 0.8333, 0.2365], ["H", 0.0, 0.3333, 0.2365], ["O", 0.3366, 0.6562, 0.9684], ["O", 0.8401, 0.1873, 0.8617], ["Sr", 0.7899, 0.5162, 0.7933], ["Al", 0.2022, 0.1682, 0.7163], ["O", 0.6606, 0.9077, 0.7917], ["O", 0.9661, 0.1087, 0.7865], ["Sr", 0.1559, 0.7868, 0.6781], ["Sr", 0.6358, 0.8266, 0.7423], ["Sr", 0.4354, 0.6861, 0.806], ["Al", 0.1688, 0.1635, 0.5957], ["Al", 0.7875, 0.1661, 0.8958], ["O", 0.3453, 0.5087, 0.6529], ["Sr", 0.401, 0.3071, 0.6511], ["O", 0.9772, 0.8014, 0.6529], ["O", 0.0898, 0.0286, 0.6949], ["O", 0.6598, 0.8493, 0.9657], ["O", 0.0143, 0.5072, 0.9675], ["O", 0.3434, 0.514, 0.9195], ["O", 0.1753, 0.8493, 0.9661], ["Sr", 0.8259, 0.8553, 0.9344], ["O", 0.2023, 0.0956, 0.7499], ["Sr", 0.893, 0.2726, 0.9506], ["O", 0.6931, 0.4487, 0.8368], ["O", 0.9625, 0.7392, 0.7177], ["Al", 0.6563, 0.5005, 0.5966], ["Al", 0.0391, 0.1138, 0.7551], ["Al", 0.1674, 0.6927, 0.8258], ["O", 0.9107, 0.125, 0.9141], ["Sr", 0.8008, 0.7096, 0.849], ["O", 0.8544, 0.7774, 0.7916], ["O", 0.9262, 0.2456, 0.6607], ["O", 0.3219, 0.1494, 0.5834], ["O", 0.3377, 0.1664, 0.9676], ["Sr", 0.8716, 0.4832, 0.7301], ["Sr", 0.721, 0.0521, 0.6868], ["Al", 0.4633, 0.9908, 0.6457], ["O", 0.8141, 0.3331, 0.9092], ["O", 0.498, 0.0008, 0.5826], ["O", 0.7619, 0.3539, 0.6886], ["Sr", 0.9639, 0.0127, 0.6506], ["Sr", 0.078, 0.2765, 0.8262], ["Al", 0.6496, 0.9935, 0.5975], ["O", 0.1229, 0.5123, 0.8357], ["O", 0.3284, 0.6521, 0.5858], ["O", 0.3697, 0.2928, 0.7037], ["O", 0.8535, 0.9524, 0.8348], ["Sr", 0.6133, 0.938, 0.8504], ["O", 0.8148, 0.6529, 0.5836], ["Sr", 0.4143, 0.3786, 0.759], ["Sr", 0.7289, 0.1632, 0.7738], ["O", 0.8033, 0.1521, 0.5855], ["O", 0.1913, 0.7144, 0.7904], ["Sr", 0.1957, 0.2585, 0.9152], ["O", 0.6953, 0.3292, 0.9671], ["O", 0.6287, 0.3567, 0.7558], ["O", 0.4864, 0.4953, 0.9674], ["O", 0.0117, 0.0098, 0.5841], ["Sr", 0.8891, 0.4434, 0.8604], ["Sr", 0.2856, 0.493, 0.7003], ["O", 0.2964, 0.8719, 0.6304], ["Sr", 0.1653, 0.4927, 0.7681], ["O", 0.9186, 0.4065, 0.7726], ["O", 0.9082, 0.9517, 0.7408], ["O", 0.7744, 0.8456, 0.6914], ["Sr", 0.4459, 0.4011, 0.8418], ["Sr", 0.078, 0.8424, 0.7669], ["Al", 0.9304, 0.883, 0.71], ["O", 0.1716, 0.3179, 0.5825], ["O", 0.071, 0.5172, 0.6991], ["O", 0.4603, 0.9923, 0.6802], ["Sr", 0.5358, 0.188, 0.715], ["Sr", 0.2981, 0.5921, 0.8751], ["Sr", 0.7769, 0.6094, 0.6708], ["O", 0.8458, 0.684, 0.9652], ["O", 0.1235, 0.2671, 0.7332], ["O", 0.6606, 0.3493, 0.5829], ["Al", 0.3424, 0.5089, 0.9538], ["O", 0.5058, 0.0164, 0.966], ["O", 0.2111, 0.2683, 0.8664], ["O", 0.1983, 0.8688, 0.5822], ["O", 0.2095, 0.7154, 0.9045], ["O", 0.6157, 0.9741, 0.6323], ["O", 0.9681, 0.5159, 0.6468], ["O", 0.532, 0.6598, 0.8492], ["O", 0.3403, 0.8042, 0.8421], ["Sr", 0.9928, 0.638, 0.9316], ["O", 0.1783, 0.3484, 0.9663], ["O", 0.6446, 0.4942, 0.631], ["O", 0.5065, 0.5049, 0.5833], ["O", 0.3183, 0.4155, 0.8012], ["O", 0.4783, 0.1402, 0.6273], ["Al", 0.9393, 0.4049, 0.675], ["O", 0.034, 0.0112, 0.9655], ["Sr", 0.4955, 0.6702, 0.6192], ["Sr", 0.132, 0.4232, 0.6231], ["Al", 0.8326, 0.9272, 0.8], ["Sr", 0.9817, 0.0437, 0.874], ["O", 0.0294, 0.711, 0.8413], ["Al", 0.1948, 0.0114, 0.9521], ["Sr", 0.7611, 0.3042, 0.6228], ["O", 0.9881, 0.4878, 0.586], ["O", 0.6599, 0.847, 0.5841], ["Sr", 0.5373, 0.2035, 0.9324], ["O", 0.4091, 0.5978, 0.7448], ["O", 0.6053, 0.0252, 0.9], ["O", 0.2427, 0.0544, 0.9188], ["Al", 0.3503, 0.0048, 0.602], ["Sr", 0.4325, 0.83, 0.9323], ["O", 0.6561, 0.0595, 0.7322], ["Sr", 0.0263, 0.7046, 0.6135], ["Sr", 0.1897, 0.8768, 0.8778], ["O", 0.9276, 0.8074, 0.8939], ["O", 0.1752, 0.1881, 0.6295]]}, "structure_after_r2scan": {"lattice_angstrom": [[9.228, 5.328, 0.0], [-9.228, 5.328, 0.0], [0.0, 0.0, 49.777]], "sites_fractional": [["Si", 0.9962, 0.4959, 0.5534], ["Si", 0.1694, 0.8359, 0.5501], ["Si", 0.9972, 0.9971, 0.551], ["Si", 0.1661, 0.331, 0.55], ["Si", 0.3278, 0.662, 0.5531], ["Si", 0.3328, 0.1638, 0.5492], ["Si", 0.4958, 0.4996, 0.5502], ["Si", 0.6635, 0.8319, 0.5506], ["Si", 0.4973, 0.9976, 0.5485], ["Si", 0.6649, 0.3338, 0.5499], ["Si", 0.8306, 0.664, 0.5505], ["Si", 0.8298, 0.1648, 0.5519], ["C", 0.1633, 0.6644, 0.5393], ["C", 0.3342, 0.0003, 0.5366], ["C", 0.1653, 0.1635, 0.5375], ["C", 0.3306, 0.4989, 0.5381], ["C", 0.4962, 0.8298, 0.5381], ["C", 0.4974, 0.3326, 0.5378], ["C", 0.6647, 0.6664, 0.5381], ["C", 0.8314, 0.9991, 0.5387], ["C", 0.6655, 0.1665, 0.5381], ["C", 0.8327, 0.4987, 0.538], ["C", 0.9982, 0.8313, 0.5387], ["C", 0.9974, 0.3305, 0.5393], ["Si", 0.1657, 0.6657, 0.5009], ["Si", 0.3336, 1.0, 0.4993], ["Si", 0.1664, 0.166, 0.4998], ["Si", 0.3329, 0.5002, 0.5002], ["Si", 0.4987, 0.8319, 0.5002], ["Si", 0.4993, 0.3333, 0.4999], ["Si", 0.6663, 0.6668, 0.5001], ["Si", 0.8332, 0.0001, 0.5004], ["Si", 0.667, 0.167, 0.5], ["Si", 0.834, 0.5001, 0.5003], ["Si", 0.9994, 0.8325, 0.5003], ["Si", 0.9991, 0.3328, 0.5007], ["C", 0.1667, 0.5, 0.4874], ["C", 0.3333, 0.8333, 0.4874], ["C", 0.1667, 1.0, 0.4874], ["C", 0.3333, 0.3333, 0.4874], ["C", 0.5, 0.6667, 0.4874], ["C", 0.5, 0.1667, 0.4874], ["C", 0.6667, 0.5, 0.4874], ["C", 0.8333, 0.8333, 0.4874], ["C", 0.6667, 1.0, 0.4874], ["C", 0.8333, 0.3333, 0.4874], ["C", 0.0, 0.6667, 0.4874], ["C", 0.0, 0.1667, 0.4874], ["Si", 0.1667, 0.5, 0.4494], ["Si", 0.3333, 0.8333, 0.4494], ["Si", 0.1667, 1.0, 0.4494], ["Si", 0.3333, 0.3333, 0.4494], ["Si", 0.5, 0.6667, 0.4494], ["Si", 0.5, 0.1667, 0.4494], ["Si", 0.6667, 0.5, 0.4494], ["Si", 0.8333, 0.8333, 0.4494], ["Si", 0.6667, 1.0, 0.4494], ["Si", 0.8333, 0.3333, 0.4494], ["Si", 0.0, 0.6667, 0.4494], ["Si", 0.0, 0.1667, 0.4494], ["C", 0.1667, 0.6667, 0.4367], ["C", 0.3333, 0.0, 0.4367], ["C", 0.1667, 0.1667, 0.4367], ["C", 0.3333, 0.5, 0.4367], ["C", 0.5, 0.8333, 0.4367], ["C", 0.5, 0.3333, 0.4367], ["C", 0.6667, 0.6667, 0.4367], ["C", 0.8333, 0.0, 0.4367], ["C", 0.6667, 0.1667, 0.4367], ["C", 0.8333, 0.5, 0.4367], ["C", 0.0, 0.8333, 0.4367], ["C", 0.0, 0.3333, 0.4367], ["Si", 0.1667, 0.6667, 0.3988], ["Si", 0.3333, 0.0, 0.3988], ["Si", 0.1667, 0.1667, 0.3988], ["Si", 0.3333, 0.5, 0.3988], ["Si", 0.5, 0.8333, 0.3988], ["Si", 0.5, 0.3333, 0.3988], ["Si", 0.6667, 0.6667, 0.3988], ["Si", 0.8333, 0.0, 0.3988], ["Si", 0.6667, 0.1667, 0.3988], ["Si", 0.8333, 0.5, 0.3988], ["Si", 0.0, 0.8333, 0.3988], ["Si", 0.0, 0.3333, 0.3988], ["C", 1.0, 0.5, 0.3863], ["C", 0.1667, 0.8333, 0.3863], ["C", 0.0, 0.0, 0.3863], ["C", 0.1667, 0.3333, 0.3863], ["C", 0.3333, 0.6667, 0.3863], ["C", 0.3333, 0.1667, 0.3863], ["C", 0.5, 0.5, 0.3863], ["C", 0.6667, 0.8333, 0.3863], ["C", 0.5, 1.0, 0.3863], ["C", 0.6667, 0.3333, 0.3863], ["C", 0.8333, 0.6667, 0.3863], ["C", 0.8333, 0.1667, 0.3863], ["Si", 1.0, 0.5, 0.3482], ["Si", 0.1667, 0.8333, 0.3482], ["Si", 0.0, 0.0, 0.3482], ["Si", 0.1667, 0.3333, 0.3482], ["Si", 0.3333, 0.6667, 0.3482], ["Si", 0.3333, 0.1667, 0.3482], ["Si", 0.5, 0.5, 0.3482], ["Si", 0.6667, 0.8333, 0.3482], ["Si", 0.5, 1.0, 0.3482], ["Si", 0.6667, 0.3333, 0.3482], ["Si", 0.8333, 0.6667, 0.3482], ["Si", 0.8333, 0.1667, 0.3482], ["C", 0.1667, 0.6667, 0.3355], ["C", 0.3333, 0.0, 0.3355], ["C", 0.1667, 0.1667, 0.3355], ["C", 0.3333, 0.5, 0.3355], ["C", 0.5, 0.8333, 0.3355], ["C", 0.5, 0.3333, 0.3355], ["C", 0.6667, 0.6667, 0.3355], ["C", 0.8333, 0.0, 0.3355], ["C", 0.6667, 0.1667, 0.3355], ["C", 0.8333, 0.5, 0.3355], ["C", 0.0, 0.8333, 0.3355], ["C", 0.0, 0.3333, 0.3355], ["H", 0.1667, 0.6667, 0.314], ["H", 0.3333, 0.0, 0.314], ["H", 0.1667, 0.1667, 0.314], ["H", 0.3333, 0.5, 0.314], ["H", 0.5, 0.8333, 0.314], ["H", 0.5, 0.3333, 0.314], ["H", 0.6667, 0.6667, 0.314], ["H", 0.8333, 0.0, 0.314], ["H", 0.6667, 0.1667, 0.314], ["H", 0.8333, 0.5, 0.314], ["H", 0.0, 0.8333, 0.314], ["H", 0.0, 0.3333, 0.314], ["Si", 0.0016, 0.5041, 0.9994], ["Si", 0.1689, 0.8346, 0.9994], ["Si", 0.0077, 0.0015, 0.9991], ["Si", 0.1704, 0.3337, 0.9997], ["Si", 0.3344, 0.6665, 0.0007], ["Si", 0.3384, 0.1696, 0.0003], ["Si", 0.5018, 0.5006, 0.9993], ["Si", 0.6617, 0.8333, 0.9979], ["Si", 0.5003, 0.0013, 0.9981], ["Si", 0.6741, 0.3386, 0.999], ["Si", 0.8346, 0.6704, 0.9976], ["Si", 0.8334, 0.1642, 0.0098], ["C", 0.1682, 0.6684, 0.0123], ["C", 0.3354, 0.0012, 0.0124], ["C", 0.1694, 0.1685, 0.0125], ["C", 0.3339, 0.4994, 0.0131], ["C", 0.4996, 0.8356, 0.0123], ["C", 0.5049, 0.3352, 0.012], ["C", 0.6674, 0.6691, 0.0114], ["C", 0.8364, 0.9977, 0.0116], ["C", 0.667, 0.1668, 0.0128], ["C", 0.8364, 0.5046, 0.0122], ["C", 0.0021, 0.8346, 0.0121], ["C", 0.0019, 0.334, 0.0124], ["Si", 0.1666, 0.6678, 0.0503], ["Si", 0.3334, 0.9994, 0.0502], ["Si", 0.1676, 0.1669, 0.0504], ["Si", 0.3339, 0.4997, 0.0505], ["Si", 0.4993, 0.8332, 0.05], ["Si", 0.5012, 0.3342, 0.0501], ["Si", 0.6663, 0.6667, 0.0496], ["Si", 0.8338, 0.9979, 0.0511], ["Si", 0.6651, 0.1665, 0.0513], ["Si", 0.8337, 0.5018, 0.05], ["Si", 0.0006, 0.8334, 0.05], ["Si", 0.0014, 0.3347, 0.0513], ["C", 0.1667, 0.5, 0.0631], ["C", 0.3333, 0.8333, 0.0631], ["C", 0.1667, 1.0, 0.0631], ["C", 0.3333, 0.3333, 0.0631], ["C", 0.5, 0.6667, 0.0631], ["C", 0.5, 0.1667, 0.0631], ["C", 0.6667, 0.5, 0.0631], ["C", 0.8333, 0.8333, 0.0631], ["C", 0.6667, 1.0, 0.0631], ["C", 0.8333, 0.3333, 0.0631], ["C", 0.0, 0.6667, 0.0631], ["C", 0.0, 0.1667, 0.0631], ["Si", 0.1667, 0.5, 0.1012], ["Si", 0.3333, 0.8333, 0.1012], ["Si", 0.1667, 1.0, 0.1012], ["Si", 0.3333, 0.3333, 0.1012], ["Si", 0.5, 0.6667, 0.1012], ["Si", 0.5, 0.1667, 0.1012], ["Si", 0.6667, 0.5, 0.1012], ["Si", 0.8333, 0.8333, 0.1012], ["Si", 0.6667, 1.0, 0.1012], ["Si", 0.8333, 0.3333, 0.1012], ["Si", 0.0, 0.6667, 0.1012], ["Si", 0.0, 0.1667, 0.1012], ["C", 0.1667, 0.6667, 0.1138], ["C", 0.3333, 0.0, 0.1138], ["C", 0.1667, 0.1667, 0.1138], ["C", 0.3333, 0.5, 0.1138], ["C", 0.5, 0.8333, 0.1138], ["C", 0.5, 0.3333, 0.1138], ["C", 0.6667, 0.6667, 0.1138], ["C", 0.8333, 0.0, 0.1138], ["C", 0.6667, 0.1667, 0.1138], ["C", 0.8333, 0.5, 0.1138], ["C", 0.0, 0.8333, 0.1138], ["C", 0.0, 0.3333, 0.1138], ["Si", 0.1667, 0.6667, 0.1518], ["Si", 0.3333, 0.0, 0.1518], ["Si", 0.1667, 0.1667, 0.1518], ["Si", 0.3333, 0.5, 0.1518], ["Si", 0.5, 0.8333, 0.1518], ["Si", 0.5, 0.3333, 0.1518], ["Si", 0.6667, 0.6667, 0.1518], ["Si", 0.8333, 0.0, 0.1518], ["Si", 0.6667, 0.1667, 0.1518], ["Si", 0.8333, 0.5, 0.1518], ["Si", 0.0, 0.8333, 0.1518], ["Si", 0.0, 0.3333, 0.1518], ["C", 1.0, 0.5, 0.1643], ["C", 0.1667, 0.8333, 0.1643], ["C", 0.0, 0.0, 0.1643], ["C", 0.1667, 0.3333, 0.1643], ["C", 0.3333, 0.6667, 0.1643], ["C", 0.3333, 0.1667, 0.1643], ["C", 0.5, 0.5, 0.1643], ["C", 0.6667, 0.8333, 0.1643], ["C", 0.5, 1.0, 0.1643], ["C", 0.6667, 0.3333, 0.1643], ["C", 0.8333, 0.6667, 0.1643], ["C", 0.8333, 0.1667, 0.1643], ["Si", 1.0, 0.5, 0.2023], ["Si", 0.1667, 0.8333, 0.2023], ["Si", 0.0, 0.0, 0.2023], ["Si", 0.1667, 0.3333, 0.2023], ["Si", 0.3333, 0.6667, 0.2023], ["Si", 0.3333, 0.1667, 0.2023], ["Si", 0.5, 0.5, 0.2023], ["Si", 0.6667, 0.8333, 0.2023], ["Si", 0.5, 1.0, 0.2023], ["Si", 0.6667, 0.3333, 0.2023], ["Si", 0.8333, 0.6667, 0.2023], ["Si", 0.8333, 0.1667, 0.2023], ["C", 0.1667, 0.6667, 0.215], ["C", 0.3333, 0.0, 0.215], ["C", 0.1667, 0.1667, 0.215], ["C", 0.3333, 0.5, 0.215], ["C", 0.5, 0.8333, 0.215], ["C", 0.5, 0.3333, 0.215], ["C", 0.6667, 0.6667, 0.215], ["C", 0.8333, 0.0, 0.215], ["C", 0.6667, 0.1667, 0.215], ["C", 0.8333, 0.5, 0.215], ["C", 0.0, 0.8333, 0.215], ["C", 0.0, 0.3333, 0.215], ["H", 0.1667, 0.6667, 0.2365], ["H", 0.3333, 0.0, 0.2365], ["H", 0.1667, 0.1667, 0.2365], ["H", 0.3333, 0.5, 0.2365], ["H", 0.5, 0.8333, 0.2365], ["H", 0.5, 0.3333, 0.2365], ["H", 0.6667, 0.6667, 0.2365], ["H", 0.8333, 0.0, 0.2365], ["H", 0.6667, 0.1667, 0.2365], ["H", 0.8333, 0.5, 0.2365], ["H", 0.0, 0.8333, 0.2365], ["H", 0.0, 0.3333, 0.2365], ["O", 0.3333, 0.6524, 0.9681], ["O", 0.8195, 0.175, 0.8618], ["Sr", 0.7915, 0.5033, 0.7962], ["Al", 0.1967, 0.1529, 0.7169], ["O", 0.6445, 0.894, 0.7901], ["O", 0.9589, 0.0829, 0.7875], ["Sr", 0.152, 0.7722, 0.6783], ["Sr", 0.6315, 0.8131, 0.7418], ["Sr", 0.414, 0.6775, 0.8047], ["Al", 0.1681, 0.1596, 0.5955], ["Al", 0.7659, 0.1482, 0.8959], ["O", 0.3415, 0.5, 0.6521], ["Sr", 0.4018, 0.3028, 0.6504], ["O", 0.9771, 0.7911, 0.6528], ["O", 0.0874, 0.0126, 0.6953], ["O", 0.6619, 0.8531, 0.9661], ["O", 0.0056, 0.492, 0.9674], ["O", 0.3306, 0.5033, 0.9193], ["O", 0.1716, 0.845, 0.9659], ["Sr", 0.8178, 0.85, 0.9344], ["O", 0.1975, 0.0811, 0.7504], ["Sr", 0.8669, 0.2526, 0.9515], ["O", 0.6687, 0.4297, 0.8376], ["O", 0.9507, 0.7201, 0.7175], ["Al", 0.6571, 0.4982, 0.5965], ["Al", 0.0324, 0.0981, 0.7558], ["Al", 0.1436, 0.6758, 0.8256], ["O", 0.8955, 0.1155, 0.9139], ["Sr", 0.7733, 0.6932, 0.8496], ["O", 0.828, 0.7542, 0.7914], ["O", 0.9246, 0.2345, 0.6615], ["O", 0.3216, 0.1467, 0.5833], ["O", 0.3301, 0.1606, 0.9674], ["Sr", 0.8572, 0.4636, 0.7314], ["Sr", 0.7148, 0.0369, 0.686], ["Al", 0.4581, 0.981, 0.6456], ["O", 0.7854, 0.3115, 0.9099], ["O", 0.4971, 0.9985, 0.5825], ["O", 0.7556, 0.3417, 0.6886], ["Sr", 0.9674, 0.0044, 0.651], ["Sr", 0.0537, 0.2724, 0.8241], ["Al", 0.649, 0.9907, 0.5973], ["O", 0.0969, 0.5001, 0.8381], ["O", 0.3251, 0.6508, 0.5853], ["O", 0.363, 0.2797, 0.7038], ["O", 0.8236, 0.9307, 0.8349], ["Sr", 0.5899, 0.922, 0.8507], ["O", 0.8153, 0.6505, 0.5836], ["Sr", 0.4071, 0.3668, 0.759], ["Sr", 0.7004, 0.1453, 0.7736], ["O", 0.8017, 0.1491, 0.5854], ["O", 0.1668, 0.69, 0.7899], ["Sr", 0.1766, 0.2483, 0.9152], ["O", 0.6887, 0.3298, 0.9671], ["O", 0.6178, 0.3339, 0.7568], ["O", 0.4829, 0.4931, 0.9669], ["O", 0.0101, 0.0085, 0.5839], ["Sr", 0.8662, 0.4293, 0.8625], ["Sr", 0.28, 0.4762, 0.6992], ["O", 0.2935, 0.8625, 0.6299], ["Sr", 0.1536, 0.4792, 0.7636], ["O", 0.9067, 0.3793, 0.774], ["O", 0.9044, 0.9366, 0.7408], ["O", 0.7715, 0.8335, 0.691], ["Sr", 0.4213, 0.3888, 0.8399], ["Sr", 0.0581, 0.8276, 0.7678], ["Al", 0.9256, 0.8686, 0.7099], ["O", 0.1719, 0.3149, 0.5826], ["O", 0.0626, 0.4977, 0.7016], ["O", 0.4526, 0.976, 0.68], ["Sr", 0.5257, 0.1716, 0.7142], ["Sr", 0.2783, 0.5773, 0.875], ["Sr", 0.778, 0.5994, 0.671], ["O", 0.8416, 0.6816, 0.9654], ["O", 0.1165, 0.2505, 0.7336], ["O", 0.6593, 0.3465, 0.5828], ["Al", 0.3358, 0.5027, 0.9537], ["O", 0.5058, 0.0162, 0.9657], ["O", 0.1902, 0.2628, 0.8654], ["O", 0.1951, 0.8662, 0.5823], ["O", 0.1849, 0.6981, 0.9041], ["O", 0.6125, 0.9686, 0.6321], ["O", 0.9703, 0.5078, 0.6483], ["O", 0.5068, 0.6449, 0.8477], ["O", 0.3173, 0.7927, 0.841], ["Sr", 0.9774, 0.6239, 0.9332], ["O", 0.174, 0.3431, 0.9664], ["O", 0.649, 0.4836, 0.6309], ["O", 0.5077, 0.5039, 0.5834], ["O", 0.2941, 0.4074, 0.7991], ["O", 0.4732, 0.1316, 0.6277], ["Al", 0.9352, 0.3918, 0.6761], ["O", 0.0268, 0.0069, 0.9657], ["Sr", 0.4875, 0.6672, 0.6182], ["Sr", 0.1245, 0.4115, 0.6232], ["Al", 0.8124, 0.908, 0.8], ["Sr", 0.9618, 0.0373, 0.8725], ["O", 0.0024, 0.696, 0.8391], ["Al", 0.1854, 0.0058, 0.9524], ["Sr", 0.7555, 0.3002, 0.623], ["O", 0.9862, 0.4832, 0.5859], ["O", 0.6576, 0.8441, 0.5838], ["Sr", 0.5255, 0.2039, 0.9335], ["O", 0.4034, 0.5836, 0.7429], ["O", 0.5873, 0.0002, 0.8989], ["O", 0.2258, 0.0428, 0.9187], ["Al", 0.3479, 0.9991, 0.6017], ["Sr", 0.41, 0.8238, 0.9322], ["O", 0.6459, 0.0441, 0.7312], ["Sr", 0.0278, 0.6958, 0.6132], ["Sr", 0.162, 0.8594, 0.8775], ["O", 0.9095, 0.8004, 0.8923], ["O", 0.1744, 0.1813, 0.6294]]}, "definitions": "The barrier for holes is the channel's valence edge less the insulator's, and that for electrons is the insulator's conduction edge less the channel's. By our own rule, the glass's valence edge passes over one filled level for every 20 anions, which in oxides usually puts it 0.2 to 0.7 eV under the highest, and with nitrogen can put it further. Its conduction edge passes over up to as many empty levels that are spread over fewer than ten atoms.", "run_times": ["r²SCAN and HSE06 on the channel's crystal (8 atoms): 8 s on 16 vCPUs (Intel Xeon).", "melt, quench and vibrations of the glass with PET-MAD, 6 runs (114 atoms): 2,126 to 2,203 s each on 4 vCPUs (AMD EPYC).", "r²SCAN relaxation of the glass in the DFT code, 6 runs (114 atoms): 162 to 556 s each on 16 vCPUs (AMD EPYC, Intel Xeon).", "levels of the glass in the DFT code, once with HSE06 and twice with dielectric-dependent PBE0, 6 runs (114 atoms): 250 to 429 s each on 16 vCPUs (AMD EPYC).", "melt and quench of the insulator on the channel with PET-MAD, 10 runs (281 atoms): 863 to 1,657 s each on 16 vCPUs (AMD EPYC, Intel Xeon).", "r²SCAN relaxation of the stack in the DFT code, 10 runs (377 atoms): 230 to 572 s each on 16 vCPUs (AMD EPYC, Intel Xeon)."]}